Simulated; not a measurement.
{"formula": "C10H20N4O4S", "space_group": "P-1", "property": "electric field gradients and quadrupole couplings", "method": {"name": "r²SCAN+rVV10", "program": "dft", "known_error": "In our tests on 74 crystals, 83 quadrupole couplings of various elements lay typically 10% from the measured ones, and within 25% four times in five, though small ones can be far off."}, "notes": ["The gradients are for atoms at rest. Vzz is the tensor's principal value of largest size. A coupling is the size of eQVzz/h, for the isotope's tabulated quadrupole moment Q (Stone, IAEA, INDC(NDS)-0833, 2021). A site's number counts its element's sites in the structure's order.", "Our tests had no ²H, and no ¹⁴N in a molecule. Where water or a CH₃, NH₃ or NH₄ group turns, a measured coupling is an average, and can be far smaller.", "The remaining notes are on the crystal's structure and ground state.", "The gap in r²SCAN+rVV10 is typically 20 to 30% too narrow, by our tests."], "caution": "Some of these results are doubtful; see the notes after them.", "values": {"sites": {"C1": {"Vzz_1e21_V_per_m2": 3.99, "asymmetry": 0.62}, "C2": {"Vzz_1e21_V_per_m2": 0.43, "asymmetry": 0.31}, "C3": {"Vzz_1e21_V_per_m2": 4.16, "asymmetry": 0.59}, "C4": {"Vzz_1e21_V_per_m2": 0.72, "asymmetry": 0.81}, "C5": {"Vzz_1e21_V_per_m2": 0.69, "asymmetry": 0.25}, "C6": {"Vzz_1e21_V_per_m2": 2.62, "asymmetry": 0.88}, "C7": {"Vzz_1e21_V_per_m2": -0.31, "asymmetry": 0.41}, "C8": {"Vzz_1e21_V_per_m2": 2.45, "asymmetry": 0.59}, "C9": {"Vzz_1e21_V_per_m2": -0.46, "asymmetry": 0.99}, "C10": {"Vzz_1e21_V_per_m2": -0.47, "asymmetry": 0.5}, "H1": {"Vzz_1e21_V_per_m2": 0.32, "asymmetry": 0.97, "isotope": "2H", "quadrupole_coupling_size_MHz": 0.022, "highest_NQR_line_MHz": 0.022}, "H2": {"Vzz_1e21_V_per_m2": -0.32, "asymmetry": 0.61, "isotope": "2H", "quadrupole_coupling_size_MHz": 0.022, "highest_NQR_line_MHz": 0.02}, "H3": {"Vzz_1e21_V_per_m2": 2.71, "asymmetry": 0.04, "isotope": "2H", "quadrupole_coupling_size_MHz": 0.187, "highest_NQR_line_MHz": 0.142}, "H4": {"Vzz_1e21_V_per_m2": 2.75, "asymmetry": 0.03, "isotope": "2H", "quadrupole_coupling_size_MHz": 0.19, "highest_NQR_line_MHz": 0.144}, "H5": {"Vzz_1e21_V_per_m2": 2.75, "asymmetry": 0.05, "isotope": "2H", "quadrupole_coupling_size_MHz": 0.19, "highest_NQR_line_MHz": 0.145}, "H6": {"Vzz_1e21_V_per_m2": 2.56, "asymmetry": 0.23, "isotope": "2H", "quadrupole_coupling_size_MHz": 0.177, "highest_NQR_line_MHz": 0.143}, "H7": {"Vzz_1e21_V_per_m2": 3.01, "asymmetry": 0.19, "isotope": "2H", "quadrupole_coupling_size_MHz": 0.208, "highest_NQR_line_MHz": 0.166}, "H8": {"Vzz_1e21_V_per_m2": 2.7, "asymmetry": 0.04, "isotope": "2H", "quadrupole_coupling_size_MHz": 0.186, "highest_NQR_line_MHz": 0.142}, "H9": {"Vzz_1e21_V_per_m2": 3.29, "asymmetry": 0.17, "isotope": "2H", "quadrupole_coupling_size_MHz": 0.227, "highest_NQR_line_MHz": 0.18}, "H10": {"Vzz_1e21_V_per_m2": 2.71, "asymmetry": 0.03, "isotope": "2H", "quadrupole_coupling_size_MHz": 0.187, "highest_NQR_line_MHz": 0.142}, "H11": {"Vzz_1e21_V_per_m2": 2.67, "asymmetry": 0.02, "isotope": "2H", "quadrupole_coupling_size_MHz": 0.185, "highest_NQR_line_MHz": 0.14}, "H12": {"Vzz_1e21_V_per_m2": 2.74, "asymmetry": 0.03, "isotope": "2H", "quadrupole_coupling_size_MHz": 0.189, "highest_NQR_line_MHz": 0.143}, "H13": {"Vzz_1e21_V_per_m2": 2.72, "asymmetry": 0.04, "isotope": "2H", "quadrupole_coupling_size_MHz": 0.188, "highest_NQR_line_MHz": 0.143}, "H14": {"Vzz_1e21_V_per_m2": 2.74, "asymmetry": 0.02, "isotope": "2H", "quadrupole_coupling_size_MHz": 0.189, "highest_NQR_line_MHz": 0.143}, "H15": {"Vzz_1e21_V_per_m2": 3.17, "asymmetry": 0.2, "isotope": "2H", "quadrupole_coupling_size_MHz": 0.219, "highest_NQR_line_MHz": 0.175}, "H16": {"Vzz_1e21_V_per_m2": 3.08, "asymmetry": 0.2, "isotope": "2H", "quadrupole_coupling_size_MHz": 0.213, "highest_NQR_line_MHz": 0.17}, "H17": {"Vzz_1e21_V_per_m2": 3.06, "asymmetry": 0.2, "isotope": "2H", "quadrupole_coupling_size_MHz": 0.212, "highest_NQR_line_MHz": 0.169}, "H18": {"Vzz_1e21_V_per_m2": 2.72, "asymmetry": 0.02, "isotope": "2H", "quadrupole_coupling_size_MHz": 0.188, "highest_NQR_line_MHz": 0.142}, "H19": {"Vzz_1e21_V_per_m2": 2.72, "asymmetry": 0.04, "isotope": "2H", "quadrupole_coupling_size_MHz": 0.188, "highest_NQR_line_MHz": 0.143}, "H20": {"Vzz_1e21_V_per_m2": 2.71, "asymmetry": 0.28, "isotope": "2H", "quadrupole_coupling_size_MHz": 0.188, "highest_NQR_line_MHz": 0.154}, "H21": {"Vzz_1e21_V_per_m2": 2.71, "asymmetry": 0.04, "isotope": "2H", "quadrupole_coupling_size_MHz": 0.188, "highest_NQR_line_MHz": 0.142}, "O1": {"Vzz_1e21_V_per_m2": -13.8, "asymmetry": 0.18, "isotope": "17O", "quadrupole_coupling_size_MHz": 8.56, "highest_NQR_line_MHz": 2.55}, "O2": {"Vzz_1e21_V_per_m2": 10.8, "asymmetry": 0.46, "isotope": "17O", "quadrupole_coupling_size_MHz": 6.67, "highest_NQR_line_MHz": 1.93}, "O3": {"Vzz_1e21_V_per_m2": 11.1, "asymmetry": 0.37, "isotope": "17O", "quadrupole_coupling_size_MHz": 6.86, "highest_NQR_line_MHz": 2.01}, "O4": {"Vzz_1e21_V_per_m2": -13.6, "asymmetry": 0.38, "isotope": "17O", "quadrupole_coupling_size_MHz": 8.4, "highest_NQR_line_MHz": 2.45}, "N1": {"Vzz_1e21_V_per_m2": -6.54, "asymmetry": 0.6, "Vzz_axis": "at 90° to the line to its nearest atom, an H", "isotope": "14N", "quadrupole_coupling_size_MHz": 3.23, "highest_NQR_line_MHz": 2.91}, "N2": {"Vzz_1e21_V_per_m2": -6.28, "asymmetry": 0.47, "Vzz_axis": "at 88° to the line to its nearest atom, an H", "isotope": "14N", "quadrupole_coupling_size_MHz": 3.11, "highest_NQR_line_MHz": 2.69}, "N3": {"Vzz_1e21_V_per_m2": -6.98, "asymmetry": 0.47, "Vzz_axis": "at 86° to the line to its nearest atom, an H", "isotope": "14N", "quadrupole_coupling_size_MHz": 3.45, "highest_NQR_line_MHz": 3.0}, "N4": {"Vzz_1e21_V_per_m2": -7.94, "asymmetry": 0.47, "Vzz_axis": "at 85° to the line to its nearest atom, an H", "isotope": "14N", "quadrupole_coupling_size_MHz": 3.93, "highest_NQR_line_MHz": 3.41}, "S": {"Vzz_1e21_V_per_m2": 21.2, "asymmetry": 0.56, "isotope": "33S", "quadrupole_coupling_size_MHz": 35.6, "highest_NQR_line_MHz": 18.7}}}, "structure": {"cell": {"a": 3.865, "b": 11.713, "c": 15.387, "alpha": 70.17, "beta": 88.13, "gamma": 91.72}, "sites": [["C", "2i", 0.0109, 0.3079, 0.5562], ["C", "2i", 0.1812, 0.3167, 0.4642], ["C", "2i", 0.217, 0.9475, 0.8947], ["C", "2i", 0.276, 0.197, 0.4537], ["C", "2i", 0.2789, 0.9739, 0.7923], ["C", "2i", 0.3244, 0.3934, 0.917], ["C", "2i", 0.3936, 0.2168, 0.3541], ["C", "2i", 0.4181, 0.6815, 0.2031], ["C", "2i", 0.4131, 0.8674, 0.7683], ["C", "2i", 0.5053, 0.1038, 0.3347], ["H", "1a", 0, 0, 0], ["H", "1g", 0, 0.5, 0.5], ["H", "2i", 0.008, 0.3653, 0.41], ["H", "2i", 0.0519, 0.1327, 0.4744], ["H", "2i", 0.0394, 0.0053, 0.7577], ["H", "2i", 0.1583, 0.7703, 0.2769], ["H", "2i", 0.1436, 0.8369, 0.1562], ["H", "2i", 0.1835, 0.257, 0.3086], ["H", "2i", 0.2043, 0.4128, 0.0407], ["H", "2i", 0.2243, 0.7903, 0.7933], ["H", "2i", 0.3019, 0.0312, 0.3589], ["H", "2i", 0.2673, 0.9325, 0.626], ["H", "2i", 0.411, 0.378, 0.4535], ["H", "2i", 0.3525, 0.1639, 0.1941], ["H", "2i", 0.357, 0.4754, 0.734], ["H", "2i", 0.4471, 0.2858, 0.0461], ["H", "2i", 0.3864, 0.5846, 0.3388], ["H", "2i", 0.478, 0.1561, 0.5013], ["H", "2i", 0.3922, 0.7145, 0.6672], ["H", "2i", 0.4353, 0.7649, 0.0645], ["H", "2i", 0.4597, 0.0531, 0.7663], ["O", "2i", 0.039, 0.7901, 0.3807], ["O", "2i", 0.0639, 0.0302, 0.9179], ["O", "2i", 0.0825, 0.59, 0.4354], ["O", "2i", 0.31, 0.852, 0.9522], ["N", "2i", 0.2281, 0.769, 0.2118], ["N", "2i", 0.3292, 0.3625, 0.0082], ["N", "2i", 0.5048, 0.5918, 0.2768], ["N", "2i", 0.4773, 0.3095, 0.8847], ["S", "2i", 0.1439, 0.5212, 0.8508]], "relaxed_in": "r²SCAN+rVV10", "starting_structure": "a measured one from the Crystallography Open Database"}, "ground_state": {"method": "r²SCAN+rVV10", "program": "dft", "energy_above_hull_meV_per_atom": 96, "magnetic_order": "none"}, "notes_on_the_results": {"notes": ["By Löwdin's projections, N1's p orbital along the axis of Vzz holds 1.63 electrons, and the two across it 1.30 each on average; N3's p orbital along the axis of Vzz holds 1.64 electrons, and the two across it 1.29 each on average; N4's p orbital along the axis of Vzz holds 1.60 electrons, and the two across it 1.24 each on average. These counts move charge from anions to cations, so they compare only between sites with like neighbours, and to about 0.03 electron. In our tests such counts followed large changes of a gradient, but not always those of about 10%.", "Where the asymmetry is near 1, Vzz's sign and axis say little.", "The remaining notes are on the crystal's structure and ground state.", "Its volume ends 6% smaller than in the measured structure from which it began. The calculation leaves out thermal and zero-point expansion."]}, "run_times": {"this_property": ["r²SCAN+rVV10 single point with electric field gradients (78 atoms, 60 k-points): 31 s on 16 vCPUs (AMD EPYC).", "r²SCAN+rVV10 single point (78 atoms, 60 k-points): 48 s on 16 vCPUs (AMD EPYC).", "Together these used 21 vCPU-minutes."]}}